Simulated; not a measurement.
{"formula": "PdF4", "space_group": "P2/c", "property": "band gap", "method": {"name": "HSE06, without phonons or spin–orbit coupling, but for the values that name the coupling", "program": "dft", "known_error": "We have no test on such crystals, and in our tests on nine compounds of Pd, Pt or Ir without moments, none an oxide, fluoride or chloride, HSE06 missed the measured gap by 0.3 eV on average, either way."}, "notes": ["If this gap lies between the filled and the empty d levels of Pd, excitations within that shell can absorb light far below it.", "HSE06's band edges were sought on its k-mesh, at points where the ground state's bands lie at or near their edges, and where its own levels pointed to a narrower gap. So a place that symmetry doesn't fix is usually taken from those bands, and is only rough.", "Coordinates of k are in the reciprocal axes of the conventional cell."], "caution": "The crystal's structure or ground state is in some doubt; see the notes after the results.", "values": {"band_gap_eV": 3.11, "gap_type": "indirect", "valence_top_at": "zone-boundary point k = (0.5, 0.5, 0)", "conduction_bottom_at": "near k = (0.27, 0, −0.19)", "least_direct_gap_eV": 3.31, "least_direct_gap_at": "near k = (0.44, 0.5, −0.25)", "band_gap_with_spin_orbit_eV": 3.12}, "structure": {"cell": {"a": 4.567, "b": 5.453, "c": 5.254, "beta": 92.02}, "sites": [["Pd", "2e", 0, 0.1366, 0.25], ["F", "4g", 0.2324, 0.1222, 0.5679], ["F", "4g", 0.2369, 0.3652, 0.0996]], "relaxed_in": "r²SCAN+rVV10", "starting_structure": "a calculated one from the Alexandria database"}, "ground_state": {"method": "r²SCAN+rVV10", "program": "dft", "energy_above_hull_meV_per_atom": 60, "band_gap_eV": 1.34, "magnetic_order": "none"}, "notes_on_the_results": {"notes": ["The gap with spin–orbit coupling is HSE06's, plus the 0.01 eV that the coupling adds to the gap in r²SCAN on this structure.", "The remaining notes are on the crystal's structure and ground state.", "The crystal lies 60 meV per atom above another structure of this formula, one from the Materials Project in space group I4_1md."]}, "run_times": {"this_property": ["HSE06 single point with band energies (10 atoms, 108 k-points, bands at 8 k-points): 28 s on 16 vCPUs (Intel Xeon).", "r²SCAN single point, 2 runs (10 atoms): 5 s (72 k-points) and 11 s (280 k-points) on 4 vCPUs (Intel Xeon).", "r²SCAN single point with band energies, 3 runs (10 atoms, 72 k-points): from 8 s (bands at 11 k-points) to 17 s (bands at 128 k-points) on 4 vCPUs (Intel Xeon), summing to 34 s.", "r²SCAN+SOC single point with band energies (10 atoms, 72 k-points, with a search for the band edges over many further k-points): 9 s on 16 vCPUs (Intel Xeon).", "Together these used 13 vCPU-minutes.", "Of these, the runs added for a study of the band edges with spin–orbit coupling (methods run: r²SCAN, r²SCAN+SOC) used 5.7 vCPU-minutes.", "A calculation may also rest on runs that weren't added for it."]}}